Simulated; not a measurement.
{"formula": "Ba4Cu3Ge20", "space_group": "Pm-3n", "property": "sound speeds, the Debye temperature, and rough estimates of the thermal conductivity", "method": {"name": "Christoffel's equation for sound, starting from the crystal as relaxed in rev-vdW-DF2", "program": "VASP 6.6.1", "run_in": "rev-vdW-DF2", "by_quantity": ["Debye temperature, longitudinal speed of sound, transverse speed of sound: rev-vdW-DF2, from the elastic constants"], "in_general": "The elastic constants, from strained cells in the ground state's own method, give the speeds and the Debye temperature. Cahill's model gives the conductivity of a glass, and Slack's formula a rough one for the crystal, with no scattering calculated and the anharmonicity guessed from Poisson's ratio. In our test on 51 measured crystals, with r²SCAN's elastic constants, Slack's was typically off by a factor of 2.6, either way. The ground state's own program gives the stresses. Our own scripts fit the elastic constants to them, and apply the published formulas."}, "caution": "Some of these results are doubtful; see the notes after them.", "structure": {"cell": {"a": 10.722}, "sites": [["Ba", "2a", 0, 0, 0], ["Ba", "6c", 0.25, 0, 0.5], ["Cu", "6d", 0.25, 0.5, 0], ["Ge", "16i", 0.183, 0.183, 0.183], ["Ge", "24k", 0, 0.1193, 0.3175]], "relaxed_in": "rev-vdW-DF2", "starting_structure": "a measured one from the Crystallography Open Database"}, "values": {"longitudinal_sound_speed_of_a_polycrystal_in_km/s": 4.02, "shear_sound_speed_of_a_polycrystal_in_km/s": 2.13, "Debye_mean_of_the_sound_speeds_in_km/s": 2.36, "highest_sound_speed_in_any_direction_in_km/s": 4.21, "lowest_sound_speed_in_any_direction_in_km/s": 1.79, "acoustic_impedance_of_a_polycrystal_in_MRayl": 23.7, "Debye_temperature_from_the_elastic_constants_in_K": 248, "least_lattice_thermal_conductivity_at_300_K_by_Cahill's_model_in_W/(m_K)": 0.54, "lattice_thermal_conductivity_at_300_K_by_Slack's_formula_in_W/(m_K)": null}, "notes_on_the_results": {"notes": ["Sound, from the elastic constants by VASP's rev-vdW-DF2: in a polycrystal 4.02 km/s lengthwise and 2.13 in shear, from a bulk modulus of 59.8 GPa, a shear modulus of 26.7 GPa and a density of 5.91 g/cm³. Its acoustic impedance is 23.7 MRayl.", "The three waves' speeds in km/s are 3.80, 2.38 and 2.38 along a. Over all directions they range from 1.79 to 4.21.", "Debye temperature: 248 K, from a mean speed of 2.36 km/s, which is over the single crystal's directions and weights the slowest waves most.", "Cahill's model gives 0.54 W/(m K) at 300 K for the conductivity that its lattice would have as a glass, which is roughly the least that it could have.", "In rev-vdW-DF2 it is a metal, whose electrons carry and scatter heat, so Slack's estimate is left out.", "A strain moves atoms by up to 0.11 Å, so a constant may depend on the strain's size."]}, "run_times": {"this_calculation": ["The learned potential PET-OMat, finite-difference Hessian to precondition DFT's relaxation, 3 runs (54 atoms): 8 to 14 s each on 4 vCPUs, summing to 34 s.", "VASP, rev-vdW-DF2 relaxation in a fixed cell for the elastic constants, 3 runs (54 atoms, 6×6×6 k-mesh): from 1.8 h (2 steps) to 9.6 h (5 steps) on 32 vCPUs, summing to 19 h.", "VASP, rev-vdW-DF2 single point for the elastic constants (54 atoms, 6×6×6 k-mesh): 56 min on 32 vCPUs (Intel Xeon).", "Together these used 627 vCPU-hours."]}}